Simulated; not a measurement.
{"formula": "CuMg2InS4", "space_group": "I-42m", "property": "electric field gradients and quadrupole couplings", "method": {"name": "r²SCAN", "program": "dft", "known_error": "In our tests on 74 crystals, 83 quadrupole couplings of various elements lay typically 10% from the measured ones, and within 25% four times in five, though small ones can be far off."}, "notes": ["The gradients are for atoms at rest. Vzz is the tensor's principal value of largest size. A coupling is the size of eQVzz/h, for the isotope's tabulated quadrupole moment Q (Stone, IAEA, INDC(NDS)-0833, 2021).", "Spin–orbit coupling is left out, which can move the gradients at and beside In. In our tests it moved some heavy elements' by next to nothing, and Bi's in Bi₂Se₃ by over half.", "The remaining notes are on the crystal's structure and ground state.", "r²SCAN puts Cu's and Ag's filled d levels too high, so such a compound's gap is typically 0.6 to 1.1 eV too narrow, and can close."], "values": {"sites": {"Cu": {"Vzz_1e21_V_per_m2": 0.86, "asymmetry": 0.0, "Vzz_axis": "along c", "isotope": "63Cu", "quadrupole_coupling_size_MHz": 4.58, "highest_NQR_line_MHz": 2.29}, "Mg": {"Vzz_1e21_V_per_m2": -0.088, "asymmetry": 0.0, "isotope": "25Mg", "quadrupole_coupling_size_MHz": 0.426, "highest_NQR_line_MHz": 0.128}, "In": {"Vzz_1e21_V_per_m2": 0.75, "asymmetry": 0.0, "isotope": "115In", "quadrupole_coupling_size_MHz": 14.1, "highest_NQR_line_MHz": 2.35}, "S": {"Vzz_1e21_V_per_m2": 7.48, "asymmetry": 0.27, "isotope": "33S", "quadrupole_coupling_size_MHz": 12.6, "highest_NQR_line_MHz": 6.35}}}, "structure": {"cell": {"a": 5.609, "c": 11.158}, "sites": [["Cu", "2a", 0, 0, 0], ["Mg", "4d", 0, 0.5, 0.25], ["In", "2b", 0, 0, 0.5], ["S", "8i", 0.2385, 0.2385, 0.1223]], "relaxed_in": "r²SCAN", "starting_structure": "a calculated one, made by putting other elements into a structure from the Materials Project or the Crystallography Open Database and relaxing it with the learned potential PET-OMat"}, "ground_state": {"method": "r²SCAN", "program": "dft", "energy_above_hull_meV_per_atom": 28, "magnetic_order": "none"}, "notes_on_the_results": {"notes": ["By Löwdin's projections, Cu's d orbitals hold 9.84 electrons, and dxy + dx²−y² − (dxz + dyz)/2 − dz² is +0.02, with z along the axis of Vzz. These counts move charge from anions to cations, so they compare only between sites with like neighbours, and to about 0.03 electron. A positive imbalance makes Vzz more positive, but uneven p orbitals, which aren't counted, often outweigh it."]}, "run_times": {"this_property": ["r²SCAN single point with electric field gradients (8 atoms, 245 k-points): 8 s on 4 vCPUs (AMD EPYC).", "r²SCAN single point (8 atoms, 245 k-points): 8 s on 4 vCPUs (AMD EPYC).", "Together these used 64 vCPU-seconds."]}}